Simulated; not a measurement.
{"formula": "Nd2Zr2O7", "space_group": "Fd-3m", "property": "the optical frequencies, with the atoms that move in each", "method": {"name": "lattice dynamics at Γ, starting from the crystal as relaxed in r²SCAN+D3", "program": "our DFT code", "run_in": "r²SCAN+D3", "as_run": ["Our DFT code calculated the vibrations at Γ by perturbation theory in r²SCAN+D3, for the relaxed crystal."], "in_general": "The harmonic frequencies at the zone centre of the primitive cell are calculated in the ground state's own method and magnetic order, for a metal or an insulator. They leave out the longitudinal shift, anharmonicity and the rest of the zone, so they can't show that a crystal is stable. Against 15 or more crystals' measurements, r²SCAN's and HSE06's highest frequency was typically 2 or 3% off, more if soft. Our DFT code gives the force constants, or VASP the forces on displaced atoms, from which our own scripts take them. The scripts impose the crystal's symmetry and the acoustic sum rule, and find the modes.", "caveats": ["Our PAW files hold the 4f electrons of Nd in the core, as those of a trivalent ion, so its 4f moments and levels are left out unless a method treats that shell by name."]}, "notes": ["Our DFT code calculated the vibrations at Γ by perturbation theory in r²SCAN+D3, for the relaxed crystal."], "values": {"lowest_optical_vibration_at_Γ_in_cm⁻¹": 50, "highest_vibration_at_Γ_without_the_longitudinal_shift_in_cm⁻¹": 758}, "structure": {"origin_choice": 2, "cell": {"a": 10.682}, "sites": [["Nd", "16c", 0, 0, 0], ["Zr", "16d", 0.5, 0.5, 0.5], ["O", "8a", 0.125, 0.125, 0.125], ["O", "48f", 0.4154, 0.125, 0.125]], "relaxed_in": "r²SCAN+D3", "starting_structure": "a measured one from the Crystallography Open Database"}, "notes_on_the_results": {"notes": ["Optical vibrations at Γ in cm⁻¹, each with the element that has the largest share of its kinetic energy: 50 (×3, 99% Nd), 88 (×2, 88% Nd), 96 (×3, 47% Zr), 125 (×3, 82% Nd), 134 (×3, 94% Zr), 136 (×2, 65% O), 194 (×3, 48% Zr), 218 (×3, 94% O), 242 (76% Nd), 254 (×3, 100% O), 291 (×3, 97% O), 295 (89% Zr), 312 (×3, 100% O), 330 (×2, 100% O), 332 (×3, 51% Zr), 364 (85% O), 391 (×2, 60% Zr), 391 (×3, 90% O), 415 (×3, 100% O), 495 (100% O), 502 (×3, 91% O), 537 (×3, 100% O), 565 (×3, 100% O), 569 (×3, 98% O), 758 (×3, 100% O). In a polar crystal these are the transverse frequencies.", "Each element's frequency in cm⁻¹, if one of its atoms moved in every primitive cell, all in step, with the other atoms held, as a root mean square over sites and directions: Nd 141, Zr 239 and O 433. The root mean square of all the frequencies at Γ, with the three acoustic ones as zero, is 365 cm⁻¹."]}, "run_times": {"this_calculation": ["Our DFT code, r²SCAN+D3 DFPT Γ-point phonons with their ground state (22 atoms, 3×3×3 k-mesh): 3.1 min on 16 vCPUs (Intel Xeon)."]}}